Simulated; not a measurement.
{"material": "amorphous SiO₂/largely crystalline HfO₂ with an oxide layer of 75% Li and 25% V", "family": "dipole layers between amorphous silica and largely crystalline hafnia", "design": {"dopant": "V", "codopant": "Li", "share": 75}, "added_cations_1e14_per_cm2": {"Li": 5.44, "V": 1.81}, "method": "Learned potentials made this structure. NEP89 quenched the two films, and PET-MAD relaxed them, and then, with every mass set to 25 u, melted the middle of the stack at 5000 K, held it at 3200 K for 4.5 ps, cooled it to 1400 K in 9 ps and then to 100 K, and relaxed it. r²SCAN at 500 eV (PAW, Γ point, dipole correction) then relaxed it for up to 12 steps, towards 0.12 eV/Å. Atoms tagged 0 stayed where the potentials put them, and those tagged 2 moved as one body. The undoped stacks' and crystalline oxides' values were calculated beforehand in the DFT code, with the same PAW files. A threshold shift is the vacuum step of a blank, which is the same stack with a layer of HfO₂, less this stack's.", "check_against_measurements": "This method missed its check: for six elements, differences between mean shifts were 0.32 V off, where 0.25 was allowed and predicting no change gives 0.44. That supports a large change's direction, and not its size. The other quantities are unchecked. No measured shift was compared for Li. No measured shift was compared for V.", "limits": "There is no silicon channel, gate metal or fixed charge, and the layer was put at the interface by hand. The potentials have no explicit long-range electrostatics. PET-MAD's energies favour large dipoles more than r²SCAN's do, so it probably exaggerates differences between layers. The slab's free faces can set its gap. The melt's height is fixed by an assumed volume for each oxide, which the added thickness mostly repeats.", "note": "This is one small glass. Its step scatters from glass to glass by 0.6 to 1.2 V, depending on the layer, so only the mean of many is a prediction. A state's shares are as the DFT code divides it among the atoms, and another division would give other shares.", "zero_of_the_shifts": "The blank only adds HfO₂ to HfO₂, which should shift nothing, yet its vacuum step lies 0.26 ± 0.05 V from that of the stack with no layer, for an unknown cause. So the zero of these shifts is unsure by about that much, and those from the blank were mostly more negative than the measured ones.", "threshold_shift_of_all_cells_V": {"mean": -0.813, "standard_error": 0.087, "cells": 126, "mean_from_the_stack_with_no_layer": -0.547}, "r2SCAN": {"vacuum_step_hafnia_less_silica_eV": -0.737, "slab_gap_eV": 2.296, "highest_filled_state_shares": {"Si": 0.0, "O": 0.95, "Hf": 0.04, "V": 0.0, "Li": 0.0}, "lowest_empty_state_shares": {"Si": 0.0, "O": 0.25, "Hf": 0.03, "V": 0.73, "Li": 0.0}, "threshold_shift_V": -0.889, "largest_force_left_eV_per_angstrom": 0.085, "dopants": {"Li": {"effective_coordination_number": 2.56, "oxygen_bond_angstrom": 1.934, "share_of_its_oxygens_on_Si": 0.57, "share_of_its_oxygens_on_Hf": 0.71}, "V": {"effective_coordination_number": 3.81, "oxygen_bond_angstrom": 1.729, "share_of_its_oxygens_on_Si": 0.22, "share_of_its_oxygens_on_Hf": 0.67}}, "Si_O_Si_bridges": 41, "oxygens_on_one_Si": 14, "O_O_bonds": 0}, "structure_from_the_learned_potentials": {"cell_angstrom": [10.5, 10.5, 28.0], "elements": "Si Si O O Si O O Si O Si Si Si O O O O Si Si O O O O Si O O O O O Si O Si O O O O O Si O Si O Si O O O O O O O O O Si O Si Si Si Si O Si O O O O O Si Si O O O O O O Si O O O O O O Hf O O O O O Hf O O Hf O Hf O O Hf O O O Hf Hf O Hf Hf O O Hf O O O O Hf Hf O Hf Hf Hf O O O O Hf O O O O O O O Hf O Hf Hf O O Hf O O O O Hf Hf Hf O Hf O O V O Li V Li Li O Li O Li O O Li O O O", "tags": "1001111011100101110100101010010110101001110001111110100011100001001110101122122121122222211111211212222112122221212111122211111121222121212111221111111111111111", "positions_angstrom": [[6.311, 3.676, 13.621], [10.06, 7.42, 6.282], [2.42, 7.739, 7.421], [3.658, 8.073, 9.73], [7.837, 9.888, 15.415], [0.55, 3.486, 9.394], [6.352, 5.678, 10.11], [6.4, 3.985, 6.829], [5.439, 10.414, 10.612], [2.133, 1.096, 12.125], [7.89, 2.352, 11.434], [7.18, 6.887, 5.976], [9.618, 8.591, 7.334], [0.571, 9.911, 17.467], [2.889, 2.609, 8.345], [1.858, 7.772, 11.644], [10.189, 4.084, 10.621], [7.481, 4.625, 9.592], [6.654, 5.325, 5.886], [0.459, 4.902, 11.754], [2.307, 5.9, 5.625], [6.117, 7.909, 5.245], [5.093, 5.109, 11.003], [0.992, 3.598, 6.819], [4.253, 4.155, 9.98], [8.722, 7.001, 5.416], [10.234, 3.311, 15.106], [6.251, 1.048, 8.393], [8.091, 9.01, 7.699], [5.677, 4.494, 12.373], [3.432, 8.661, 8.271], [2.139, 1.11, 10.491], [1.279, 10.227, 12.51], [0.709, 1.144, 8.266], [7.089, 3.242, 10.357], [4.889, 4.062, 7.398], [9.951, 6.594, 15.705], [2.571, 5.163, 8.099], [4.986, 8.916, 5.87], [3.719, 0.806, 12.516], [1.602, 0.195, 9.253], [0.766, 9.501, 9.975], [0.806, 8.001, 5.378], [0.138, 6.085, 7.043], [6.625, 2.439, 6.248], [5.888, 10.038, 13.309], [7.796, 0.846, 10.834], [9.959, 5.893, 14.262], [8.982, 5.034, 10.027], [9.872, 8.473, 12.117], [3.402, 7.638, 11.248], [2.778, 10.134, 8.264], [0.743, 8.973, 11.537], [1.266, 2.675, 8.154], [3.678, 4.028, 8.465], [6.469, 0.862, 6.768], [4.011, 6.195, 11.5], [4.834, 10.21, 12.104], [7.183, 2.453, 12.888], [7.447, 4.266, 8.028], [7.717, 10.283, 6.712], [4.834, 8.659, 7.477], [3.55, 8.438, 5.184], [6.762, 0.215, 9.715], [1.484, 5.181, 6.874], [7.299, 7.582, 7.462], [9.432, 2.849, 11.458], [7.65, 9.455, 9.196], [6.958, 7.415, 12.777], [5.354, 0.035, 5.843], [5.128, 3.204, 14.624], [2.321, 7.546, 5.806], [2.028, 4.523, 15.047], [8.575, 6.611, 16.71], [3.697, 4.309, 22.765], [6.142, 7.804, 22.813], [7.837, 0.813, 19.102], [6.462, 6.052, 21.001], [7.579, 0.804, 21.281], [7.947, 4.462, 19.161], [3.741, 6.048, 20.804], [7.546, 2.746, 17.187], [4.75, 7.096, 14.324], [8.996, 9.551, 20.804], [7.579, 4.303, 21.287], [8.95, 7.804, 22.761], [3.696, 0.804, 22.756], [2.33, 7.801, 21.282], [6.137, 0.799, 22.806], [0.752, 4.114, 13.633], [2.425, 0.76, 19.145], [4.944, 0.792, 19.017], [9.36, 9.443, 18.727], [8.904, 10.028, 14.283], [8.943, 0.806, 22.757], [8.33, 9.609, 16.994], [0.905, 3.784, 16.675], [10.244, 6.051, 22.39], [0.334, 5.808, 16.885], [2.33, 4.303, 21.287], [4.995, 9.55, 22.384], [6.461, 2.554, 20.998], [1.216, 9.552, 21.003], [6.028, 3.913, 16.451], [10.468, 7.737, 18.696], [6.141, 4.299, 22.816], [0.295, 7.987, 15.67], [8.989, 2.557, 20.804], [4.992, 6.05, 22.392], [2.327, 0.804, 21.285], [3.74, 2.56, 20.806], [9.37, 5.955, 18.639], [7.582, 7.801, 21.286], [3.776, 2.523, 18.624], [1.211, 6.051, 20.995], [6.899, 0.699, 15.579], [5.061, 4.118, 18.377], [7.922, 7.791, 19.031], [8.939, 2.69, 18.718], [8.948, 4.309, 22.762], [3.743, 9.549, 20.8], [1.21, 2.552, 20.995], [2.618, 7.803, 19.195], [5.198, 7.549, 18.813], [1.595, 2.412, 12.843], [4.973, 2.135, 16.903], [1.658, 7.856, 17.337], [4.258, 8.672, 12.179], [10.242, 9.551, 22.392], [4.022, 5.865, 18.627], [0.892, 7.8, 22.812], [0.886, 0.804, 22.814], [4.992, 2.552, 22.391], [2.669, 4.297, 19.168], [0.89, 4.3, 22.812], [10.37, 4.152, 18.554], [3.699, 7.802, 22.755], [4.126, 9.344, 18.7], [10.241, 2.552, 22.389], [6.69, 7.643, 17.323], [3.026, 9.246, 17.071], [6.421, 0.86, 17.602], [6.466, 9.55, 20.993], [8.989, 6.054, 20.804], [5.883, 8.137, 13.757], [7.298, 4.274, 14.765], [8.42, 9.581, 12.524], [0.982, 0.945, 18.058], [9.277, 6.762, 12.654], [0.05, 9.265, 14.222], [10.261, 2.031, 17.225], [3.435, 5.89, 15.232], [5.753, 9.469, 17.417], [5.18, 1.287, 14.854], [5.78, 5.929, 16.814], [2.191, 2.324, 17.287], [8.493, 2.632, 15.276], [2.959, 6.34, 17.024], [6.903, 8.48, 15.282], [10.341, 0.852, 19.337]]}, "structure_after_r2SCAN": {"cell_angstrom": [10.5, 10.5, 28.0], "elements": "Si Si O O Si O O Si O Si Si Si O O O O Si Si O O O O Si O O O O O Si O Si O O O O O Si O Si O Si O O O O O O O O O Si O Si Si Si Si O Si O O O O O Si Si O O O O O O Si O O O O O O Hf O O O O O Hf O O Hf O Hf O O Hf O O O Hf Hf O Hf Hf O O Hf O O O O Hf Hf O Hf Hf Hf O O O O Hf O O O O O O O Hf O Hf Hf O O Hf O O O O Hf Hf Hf O Hf O O V O Li V Li Li O Li O Li O O Li O O O", "tags": "1001111011100101110100101010010110101001110001111110100011100001001110101122122121122222211111211212222112122221212111122211111121222121212111221111111111111111", "positions_angstrom": [[6.39, 3.678, 13.565], [10.06, 7.42, 6.282], [2.42, 7.739, 7.421], [3.7, 8.053, 9.71], [7.955, 9.79, 15.238], [0.52, 3.48, 9.36], [6.33, 5.675, 10.056], [6.4, 3.985, 6.829], [5.433, 10.368, 10.568], [2.183, 1.003, 12.098], [7.904, 2.337, 11.391], [7.18, 6.887, 5.976], [9.618, 8.591, 7.334], [0.742, 9.795, 17.235], [2.889, 2.609, 8.345], [1.884, 7.727, 11.582], [10.185, 4.088, 10.589], [7.477, 4.627, 9.585], [6.654, 5.325, 5.886], [0.524, 4.898, 11.661], [2.307, 5.9, 5.625], [6.117, 7.909, 5.245], [5.105, 5.08, 10.973], [0.992, 3.598, 6.819], [4.26, 4.111, 9.974], [8.722, 7.001, 5.416], [10.363, 3.256, 15.011], [6.251, 1.048, 8.393], [8.091, 9.01, 7.699], [5.733, 4.49, 12.328], [3.432, 8.661, 8.271], [2.191, 1.056, 10.468], [1.304, 10.146, 12.449], [0.709, 1.144, 8.266], [7.097, 3.234, 10.328], [4.889, 4.062, 7.398], [10.093, 6.489, 15.542], [2.571, 5.163, 8.099], [4.986, 8.916, 5.87], [3.76, 0.695, 12.516], [1.601, 0.185, 9.236], [0.769, 9.473, 9.916], [0.806, 8.001, 5.378], [0.138, 6.085, 7.043], [6.625, 2.439, 6.248], [6.028, 9.932, 13.186], [7.808, 0.838, 10.786], [10.076, 5.798, 14.098], [8.969, 5.051, 10.035], [9.897, 8.376, 11.998], [3.427, 7.595, 11.216], [2.778, 10.134, 8.264], [0.763, 8.912, 11.46], [1.266, 2.675, 8.154], [3.678, 4.028, 8.465], [6.469, 0.862, 6.768], [4.0, 6.139, 11.466], [4.89, 10.125, 12.078], [7.185, 2.412, 12.832], [7.447, 4.266, 8.028], [7.717, 10.283, 6.712], [4.834, 8.659, 7.477], [3.55, 8.438, 5.184], [6.759, 0.199, 9.699], [1.484, 5.181, 6.874], [7.299, 7.582, 7.462], [9.438, 2.856, 11.431], [7.651, 9.441, 9.19], [7.086, 7.348, 12.578], [5.354, 0.035, 5.843], [5.218, 3.243, 14.587], [2.321, 7.546, 5.806], [2.176, 4.426, 14.883], [8.727, 6.505, 16.539], [3.912, 4.172, 22.555], [6.358, 7.667, 22.603], [8.073, 0.67, 18.902], [6.677, 5.915, 20.791], [7.794, 0.667, 21.071], [8.153, 4.333, 18.939], [3.956, 5.912, 20.594], [7.766, 2.6, 17.008], [4.954, 6.912, 14.176], [9.211, 9.414, 20.594], [7.795, 4.166, 21.077], [9.165, 7.667, 22.552], [3.911, 0.668, 22.546], [2.546, 7.664, 21.072], [6.352, 0.662, 22.596], [0.844, 4.061, 13.533], [2.647, 0.598, 18.928], [5.159, 0.671, 18.849], [9.557, 9.324, 18.524], [9.023, 9.955, 14.11], [9.159, 0.669, 22.547], [8.482, 9.496, 16.8], [1.121, 3.675, 16.538], [10.459, 5.915, 22.18], [0.488, 5.696, 16.704], [2.546, 4.166, 21.077], [5.211, 9.413, 22.174], [6.676, 2.417, 20.788], [1.431, 9.416, 20.793], [6.241, 3.819, 16.386], [10.663, 7.622, 18.5], [6.356, 4.162, 22.606], [0.448, 7.869, 15.487], [9.205, 2.42, 20.594], [5.208, 5.913, 22.182], [2.542, 0.667, 21.075], [3.956, 2.423, 20.596], [9.567, 5.832, 18.449], [7.797, 7.664, 21.076], [3.971, 2.393, 18.437], [1.427, 5.914, 20.785], [7.008, 0.59, 15.407], [5.281, 3.983, 18.273], [8.121, 7.679, 18.843], [9.169, 2.558, 18.52], [9.163, 4.172, 22.552], [3.959, 9.412, 20.59], [1.426, 2.415, 20.785], [2.816, 7.664, 18.978], [5.386, 7.459, 18.649], [1.647, 2.329, 12.776], [5.176, 2.033, 16.751], [1.846, 7.71, 17.133], [4.309, 8.589, 12.162], [10.458, 9.414, 22.182], [4.235, 5.759, 18.42], [1.108, 7.663, 22.602], [1.102, 0.667, 22.604], [5.208, 2.415, 22.181], [2.862, 4.166, 18.933], [1.106, 4.163, 22.602], [10.584, 4.033, 18.385], [3.915, 7.666, 22.545], [4.294, 9.238, 18.49], [10.457, 2.416, 22.179], [6.863, 7.55, 17.169], [3.207, 9.101, 16.85], [6.621, 0.734, 17.447], [6.682, 9.414, 20.783], [9.205, 5.917, 20.594], [6.014, 8.013, 13.597], [7.445, 4.234, 14.658], [8.449, 9.442, 12.41], [1.192, 0.806, 17.851], [9.441, 6.63, 12.466], [0.165, 9.194, 14.116], [10.477, 1.902, 17.038], [3.663, 5.688, 15.057], [5.924, 9.361, 17.23], [5.256, 1.308, 14.831], [5.922, 5.824, 16.729], [2.398, 2.168, 17.08], [8.634, 2.538, 15.126], [3.135, 6.185, 16.821], [7.052, 8.364, 15.099], [10.578, 0.712, 19.153]]}, "run_times": ["melt and quench of 2 cells with the learned potential PET-MAD, 64 runs (160 atoms): 2,052 to 5,844 s each on 4 vCPUs (AMD EPYC, Intel Xeon).", "r²SCAN relaxation, 127 runs (160 atoms): 99 to 671 s each on 16 vCPUs (AMD EPYC, Intel Xeon).", "HSE06 single point, 4 runs (160 atoms): 463 to 882 s each on 16 vCPUs (AMD EPYC, Intel Xeon)."]}